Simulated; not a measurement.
{"series": "Zn in conducting carbides, on a non-metal's site", "what_changes": "the host", "about": "These values are gathered from the members' own records, and the series may have further members that aren't given here. A pair of members is compared in the methods that have both. The methods disagree on it if two put it in opposite orders, each by more than any stated margin, and it's otherwise too close to tell if one is within that margin. Signs are counted likewise. A percentage is null where the mean size is within the margin. Agreement between methods doesn't show that they're right.", "quantities": [{"quantity": "the solution energy from the guest's element, with the replaced atom going to its own pure element, in eV", "methods_and_checks": ["Calculated in the DFT code at 0 K, at r²SCAN's structures, which began from a learned potential's search. The other methods are single points. These solution energies haven't been checked against measurements."], "members": [{"member": "TiC (C site)", "r²SCAN": 3.6, "PBEsol": 3.31, "RPBE": 3.3, "optB86b-vdW": 3.36}, {"member": "Ti₂AlC (C site)", "r²SCAN": 5.83, "PBEsol": 5.55, "RPBE": 5.49, "optB86b-vdW": 5.49}, {"member": "Ti₃SiC₂ (C site)", "r²SCAN": 5.09, "PBEsol": 4.87, "RPBE": 4.8, "optB86b-vdW": 4.83}, {"member": "Ti₃SiC₂ (Si site)", "r²SCAN": 0.62, "PBEsol": 0.93, "RPBE": 0.67, "optB86b-vdW": 0.75}, {"member": "V₂AlC (C site)", "r²SCAN": 5.97, "PBEsol": 5.86, "RPBE": 5.72, "optB86b-vdW": 5.73}, {"member": "ZrC (C site)", "r²SCAN": 3.29, "PBEsol": 2.96, "RPBE": 3.06, "optB86b-vdW": 3.08}, {"member": "NbC (C site)", "note": "Its own record lists a doubt.", "r²SCAN": 3.37, "PBEsol": 3.12, "RPBE": 3.25, "optB86b-vdW": 3.19}, {"member": "Mo₂C (C site)", "r²SCAN": 4.8, "PBEsol": 4.98, "RPBE": 4.87, "optB86b-vdW": 4.84}, {"member": "hexagonal MoC (C site)", "r²SCAN": 5.81, "PBEsol": 5.7, "RPBE": 5.67, "optB86b-vdW": 5.63}, {"member": "HfC (C site)", "r²SCAN": 3.99, "PBEsol": 3.58, "RPBE": 3.71, "optB86b-vdW": 3.69}, {"member": "TaC (C site)", "r²SCAN": 4.34, "PBEsol": 4.01, "RPBE": 4.21, "optB86b-vdW": 4.09}, {"member": "Ta₂AlC (C site)", "r²SCAN": 5.52, "PBEsol": 5.42, "RPBE": 5.43, "optB86b-vdW": 5.36}, {"member": "Ta₂C (C site)", "r²SCAN": 6.21, "PBEsol": 6.07, "RPBE": 6.12, "optB86b-vdW": 6.01}, {"member": "WC (C site)", "r²SCAN": 6.94, "PBEsol": 6.72, "RPBE": 6.76, "optB86b-vdW": 6.68}, {"member": "W₂C (C site)", "r²SCAN": 4.32, "PBEsol": 4.35, "RPBE": 4.43, "optB86b-vdW": 4.18}], "agreement": {"margin": 0.05, "all methods": {"on_each_member's_sign": {"agree": 15, "disagree": 0}, "on_each_pair's_order": {"agree": 100, "disagree": 1, "too_close_to_tell": 4}}, "PBEsol against r²SCAN": {"on_each_member's_sign": {"agree": 15, "disagree": 0}, "on_each_pair's_order": {"agree": 102, "disagree": 1, "too_close_to_tell": 2}, "mean_difference": -0.151, "mean_absolute_difference_as_percent_of_the_mean_size": 4.7, "mean_absolute_difference_in_changes_between_members_as_percent_of_their_mean_size": 12.5}, "RPBE against r²SCAN": {"on_each_member's_sign": {"agree": 15, "disagree": 0}, "on_each_pair's_order": {"agree": 100, "disagree": 1, "too_close_to_tell": 4}, "mean_difference": -0.147, "mean_absolute_difference_as_percent_of_the_mean_size": 3.8, "mean_absolute_difference_in_changes_between_members_as_percent_of_their_mean_size": 9.3}, "optB86b-vdW against r²SCAN": {"on_each_member's_sign": {"agree": 15, "disagree": 0}, "on_each_pair's_order": {"agree": 102, "disagree": 0, "too_close_to_tell": 3}, "mean_difference": -0.186, "mean_absolute_difference_as_percent_of_the_mean_size": 4.5, "mean_absolute_difference_in_changes_between_members_as_percent_of_their_mean_size": 7.3}}}, {"quantity": "the migration barrier of the guest and a vacancy as a pair, along the easiest direction, in eV", "methods_and_checks": ["Calculated in the DFT code at 0 K, at r²SCAN's structures, which began from a learned potential's search. The other methods are single points. In compounds, activation energies were on average 51% off the measured ones, and 9 of 10 were too high. That misses our mark for the values."], "members": [{"member": "TiC (C site)", "r²SCAN": 2.86, "PBEsol": 2.81, "RPBE": 2.62, "optB86b-vdW": 2.86}, {"member": "Ti₃SiC₂ (Si site)", "r²SCAN": 0.81, "PBEsol": 0.86, "RPBE": 0.78, "optB86b-vdW": 0.8}, {"member": "ZrC (C site)", "r²SCAN": 3.26, "PBEsol": 3.19, "RPBE": 3.01, "optB86b-vdW": 3.28}, {"member": "NbC (C site)", "note": "Its own record lists a doubt.", "r²SCAN": 2.58, "PBEsol": 2.68, "RPBE": 2.47, "optB86b-vdW": 2.7}, {"member": "hexagonal MoC (C site)", "r²SCAN": 2.17, "PBEsol": 2.01, "RPBE": 1.89, "optB86b-vdW": 2.03}, {"member": "HfC (C site)", "r²SCAN": 3.56, "PBEsol": 3.38, "RPBE": 3.26, "optB86b-vdW": 3.47}, {"member": "TaC (C site)", "r²SCAN": 3.05, "PBEsol": 3.1, "RPBE": 2.91, "optB86b-vdW": 3.13}, {"member": "WC (C site)", "r²SCAN": 3.13, "PBEsol": 2.81, "RPBE": 2.78, "optB86b-vdW": 2.86}], "agreement": {"margin": 0.05, "all methods": {"on_each_member's_sign": {"agree": 8, "disagree": 0}, "on_each_pair's_order": {"agree": 26, "disagree": 1, "too_close_to_tell": 1}}, "PBEsol against r²SCAN": {"on_each_member's_sign": {"agree": 8, "disagree": 0}, "on_each_pair's_order": {"agree": 26, "disagree": 1, "too_close_to_tell": 1}, "mean_difference": -0.0725, "mean_absolute_difference_as_percent_of_the_mean_size": 4.6, "mean_absolute_difference_in_changes_between_members_as_percent_of_their_mean_size": 17.9}, "RPBE against r²SCAN": {"on_each_member's_sign": {"agree": 8, "disagree": 0}, "on_each_pair's_order": {"agree": 27, "disagree": 1}, "mean_difference": -0.212, "mean_absolute_difference_as_percent_of_the_mean_size": 7.9, "mean_absolute_difference_in_changes_between_members_as_percent_of_their_mean_size": 13.6}, "optB86b-vdW against r²SCAN": {"on_each_member's_sign": {"agree": 8, "disagree": 0}, "on_each_pair's_order": {"agree": 26, "disagree": 1, "too_close_to_tell": 1}, "mean_difference": -0.0362, "mean_absolute_difference_as_percent_of_the_mean_size": 3.4, "mean_absolute_difference_in_changes_between_members_as_percent_of_their_mean_size": 15.7}}}, {"quantity": "the activation energy at a fixed concentration of vacancies, in eV", "methods_and_checks": ["Calculated in the DFT code at 0 K, at r²SCAN's structures, which began from a learned potential's search. The other methods are single points. In compounds, activation energies were on average 51% off the measured ones, and 9 of 10 were too high. That misses our mark for the values."], "members": [{"member": "TiC (C site)", "r²SCAN": 2.76, "PBEsol": 2.71, "RPBE": 2.51, "optB86b-vdW": 2.76}, {"member": "Ti₃SiC₂ (Si site)", "r²SCAN": 0.84, "PBEsol": 0.86, "RPBE": 0.8, "optB86b-vdW": 0.83}, {"member": "ZrC (C site)", "r²SCAN": 3.15, "PBEsol": 3.1, "RPBE": 2.91, "optB86b-vdW": 3.18}, {"member": "NbC (C site)", "note": "Its own record lists a doubt.", "r²SCAN": 2.64, "PBEsol": 2.75, "RPBE": 2.53, "optB86b-vdW": 2.77}, {"member": "hexagonal MoC (C site)", "r²SCAN": 1.81, "PBEsol": 1.65, "RPBE": 1.55, "optB86b-vdW": 1.68}, {"member": "HfC (C site)", "r²SCAN": 3.43, "PBEsol": 3.27, "RPBE": 3.13, "optB86b-vdW": 3.36}, {"member": "TaC (C site)", "r²SCAN": 2.96, "PBEsol": 3.06, "RPBE": 2.86, "optB86b-vdW": 3.07}, {"member": "WC (C site)", "r²SCAN": 2.69, "PBEsol": 2.35, "RPBE": 2.35, "optB86b-vdW": 2.4}], "agreement": {"margin": 0.05, "all methods": {"on_each_member's_sign": {"agree": 8, "disagree": 0}, "on_each_pair's_order": {"agree": 25, "disagree": 0, "too_close_to_tell": 3}}, "PBEsol against r²SCAN": {"on_each_member's_sign": {"agree": 8, "disagree": 0}, "on_each_pair's_order": {"agree": 25, "disagree": 0, "too_close_to_tell": 3}, "mean_difference": -0.0662, "mean_absolute_difference_as_percent_of_the_mean_size": 4.9, "mean_absolute_difference_in_changes_between_members_as_percent_of_their_mean_size": 19.3}, "RPBE against r²SCAN": {"on_each_member's_sign": {"agree": 8, "disagree": 0}, "on_each_pair's_order": {"agree": 25, "disagree": 0, "too_close_to_tell": 3}, "mean_difference": -0.205, "mean_absolute_difference_as_percent_of_the_mean_size": 8.1, "mean_absolute_difference_in_changes_between_members_as_percent_of_their_mean_size": 13.8}, "optB86b-vdW against r²SCAN": {"on_each_member's_sign": {"agree": 8, "disagree": 0}, "on_each_pair's_order": {"agree": 26, "disagree": 0, "too_close_to_tell": 2}, "mean_difference": -0.0288, "mean_absolute_difference_as_percent_of_the_mean_size": 3.8, "mean_absolute_difference_in_changes_between_members_as_percent_of_their_mean_size": 17.2}}}, {"quantity": "the binding energy of the lowest pair of the guest and a vacancy, positive where they attract, in eV", "methods_and_checks": ["Calculated in the DFT code at 0 K, at r²SCAN's structures, which began from a learned potential's search. The other methods are single points. In compounds, activation energies were on average 51% off the measured ones, and 9 of 10 were too high. That misses our mark for the values."], "members": [{"member": "TiC (C site)", "r²SCAN": 0.1, "PBEsol": 0.1, "RPBE": 0.1, "optB86b-vdW": 0.1}, {"member": "Ti₃SiC₂ (Si site)", "r²SCAN": -0.03, "PBEsol": -0.01, "RPBE": -0.02, "optB86b-vdW": -0.03}, {"member": "ZrC (C site)", "r²SCAN": 0.1, "PBEsol": 0.09, "RPBE": 0.1, "optB86b-vdW": 0.09}, {"member": "NbC (C site)", "note": "Its own record lists a doubt.", "r²SCAN": -0.06, "PBEsol": -0.07, "RPBE": -0.06, "optB86b-vdW": -0.07}, {"member": "hexagonal MoC (C site)", "r²SCAN": 0.36, "PBEsol": 0.36, "RPBE": 0.34, "optB86b-vdW": 0.35}, {"member": "HfC (C site)", "r²SCAN": 0.13, "PBEsol": 0.11, "RPBE": 0.12, "optB86b-vdW": 0.11}, {"member": "TaC (C site)", "r²SCAN": 0.09, "PBEsol": 0.04, "RPBE": 0.06, "optB86b-vdW": 0.06}, {"member": "WC (C site)", "r²SCAN": 0.44, "PBEsol": 0.46, "RPBE": 0.43, "optB86b-vdW": 0.45}], "agreement": {"margin": 0.05, "all methods": {"on_each_member's_sign": {"agree": 6, "disagree": 0, "too_close_to_tell": 2}, "on_each_pair's_order": {"agree": 20, "disagree": 0, "too_close_to_tell": 8}}, "PBEsol against r²SCAN": {"on_each_member's_sign": {"agree": 6, "disagree": 0, "too_close_to_tell": 2}, "on_each_pair's_order": {"agree": 20, "disagree": 0, "too_close_to_tell": 8}, "mean_difference": -0.00625, "mean_absolute_difference_as_percent_of_the_mean_size": 9.9, "mean_absolute_difference_in_changes_between_members_as_percent_of_their_mean_size": 13.1}, "RPBE against r²SCAN": {"on_each_member's_sign": {"agree": 7, "disagree": 0, "too_close_to_tell": 1}, "on_each_pair's_order": {"agree": 21, "disagree": 0, "too_close_to_tell": 7}, "mean_difference": -0.0075, "mean_absolute_difference_as_percent_of_the_mean_size": 6.1, "mean_absolute_difference_in_changes_between_members_as_percent_of_their_mean_size": 7.5}, "optB86b-vdW against r²SCAN": {"on_each_member's_sign": {"agree": 7, "disagree": 0, "too_close_to_tell": 1}, "on_each_pair's_order": {"agree": 21, "disagree": 0, "too_close_to_tell": 7}, "mean_difference": -0.00875, "mean_absolute_difference_as_percent_of_the_mean_size": 6.9, "mean_absolute_difference_in_changes_between_members_as_percent_of_their_mean_size": 7.4}}}]}